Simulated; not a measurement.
{"formula": "SrCa(CO3)2", "space_group": "Pmc2_1", "property": "point defect", "of": {"defect": "N on O's site", "site": ["O", "4c", 0.211, 0.4923, 0.041]}, "method": {"name": "HSE06 supercell at one k-point, with the atoms held where r²SCAN left them after a search in PBEsol, and corrected for its size", "program": "VASP 6.6.1, with our DFT code for the band gap and the permittivities, and pydefect 0.10.1 for the correction", "known_error": "Only two deep acceptors' levels were checked, which were 0.06 and 0.13 eV deeper than measured."}, "notes": ["Only the nearest neighbours are listed, so longer bonds may be left out.", "The remaining notes are on the crystal's structure and ground state.", "The gap in r²SCAN is typically 20 to 30% too narrow, by our tests."], "caution": "Some of these results are doubtful; see the notes after them.", "structure": {"cell": {"a": 5.246, "b": 6.393, "c": 7.343}, "sites": [["Sr", "2a", 0, 0.1115, 0], ["Ca", "2b", 0.5, 0.4823, 0.2947], ["C", "2a", 0, 0.4139, 0.5835], ["C", "2b", 0.5, 0.0383, 0.3222], ["O", "2a", 0, 0.2436, 0.6702], ["O", "2b", 0.5, 0.1504, 0.881], ["O", "4c", 0.211, 0.4923, 0.041], ["O", "4c", 0.2884, 0.1372, 0.2967]], "relaxed_in": "r²SCAN", "starting_structure": "a calculated one from the Materials Project"}, "values": {"host_band_gap_eV": 6.79, "stable_charges": [0, -1], "further_charges_may_be_stable": true, "transition_levels": [{"charges": "0/-1", "above_valence_band_eV": 2.86, "below_conduction_band_eV": 3.93}]}, "ground_state": {"method": "r²SCAN", "program": "our DFT code", "energy_above_hull_meV_per_atom": 3, "magnetic_order": "none"}, "notes_on_the_results": {"notes": ["Charges from +1 to −1 were calculated, in a supercell of 80 atoms whose images lie 10.5 Å apart. There, at one mean-value k-point, away from Γ, VASP relaxed eleven defect structures with PBEsol, and then, with r²SCAN, the best at each charge that the defect held. A relaxation stops, often at its first step in the second functional, once it is predicted to gain under 4 meV more in the first or 8 meV in the second, and that gain is counted. One that runs out of steps may have up to 50 meV left. The size correction (after Kumagai and Oba) uses a static permittivity of 6.3 to 9.4 by axis. Of three sites it is on the one that is lowest at a charge of −1, by 0.13 and 0.23 eV in PBEsol. Its other charges were started only there, and on another site its levels may differ. Of the four sites that O has, only three were calculated.", "VASP then ran HSE06 on three of the defect's structures and on the perfect cell, with the atoms held. Those are the states that were stable in r²SCAN or might become so, and the hybrid hasn't tested any other charge. The valence-band top is the perfect cell's highest level, moved by r²SCAN's step from its k-point to the true top, and the gap of 6.8 eV is HSE06's by our DFT code.", "The study in r²SCAN has these doubts. At a charge of +1, but for the move of the valence-band top to HSE06's, holes are bound hardly more deeply than in the perfect crystal, if at all, and may lie on the host. So that charge isn't counted. Whether a charge more positive than 0 is stable isn't known, since that turns on an energy that this method can't give. The hybrid ran only on its structures, so a level beside a charge of +1 isn't settled here either.", "As the Fermi level rises through the gap, the defect's charge goes from 0 to −1. (0/−1) lies 2.86 eV above the valence-band top and 3.93 eV below the conduction-band bottom. No positive state was found to be stable in the gap (though the crossing (+1/0) lies only 0.28 eV inside the valence band).", "Counting from the valence-band top, the study from r²SCAN's energies, in the same gap, has (+1/0) at 0.32 eV; (0/−1) at 2.89 eV. Not all of that study's levels are settled.", "At a charge of −1, it has 1 C at 1.29 Å, where O had 1 C at 1.30 Å. At a charge of 0, with one unpaired electron and 74% of the atoms' spin on one N, it has 1 C at 1.31 Å, where O had 1 C at 1.30 Å.", "At a charge of +1, HSE06 leaves a force of 1.3 eV/Å, net of any in the perfect cell, on an atom of a localised state that misses being stable by 0.28 eV, so that state might gain up to some tenths of an eV by relaxing.", "HSE06 often makes so wide a gap too narrow, by a few tenths of an eV or, in the widest, by over 2 eV, so levels may lie further from one edge or both than is given, and one just inside the true gap may be missed."]}, "run_times": {"this_property": ["Our DFT code, r²SCAN single point (20 atoms, 54 k-points): 20 s on 4 vCPUs (AMD EPYC).", "Our DFT code, HSE06 single point with band energies (20 atoms, 24 k-points, bands at 2 k-points): 55 s on 16 vCPUs (AMD EPYC).", "Our DFT code, r²SCAN single point with band energies (20 atoms, 72 k-points, bands at 4 k-points): 20 s on 4 vCPUs (AMD EPYC).", "Our DFT code, r²SCAN DFPT Γ-point phonons, permittivity and Born charges with their ground state (20 atoms, 54 k-points, further k-points of its own for the field's response): 51 s on 16 vCPUs (AMD EPYC).", "pydefect, finite-size charge corrections, 12 runs: 2 s each on 4 vCPUs, summing to 24 s.", "Its runs, timed or not, include those on the perfect crystal, and the semilocal search for the defect's structures."]}}